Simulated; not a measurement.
{"formula": "Zn3TeSe2", "space_group": "Cc", "property": "point defect", "of": {"defect": "Te vacancy"}, "method": {"name": "HSE06 supercell at one k-point, with the atoms held where r²SCAN+rVV10 left them after a search in PBEsol, and corrected for its size", "program": "VASP 6.6.1, with our DFT code for the band gap and the permittivities, and pydefect 0.10.1 for the correction", "known_error": "Seven anion vacancies' levels were 0.5 eV from measured ones on average."}, "notes": ["Charges from +2 to 0 were calculated, in a supercell of 48 atoms whose images lie 10.8 Å apart. There, at one mean-value k-point, away from Γ, VASP relaxed seven defect structures with PBEsol, and then, with r²SCAN+rVV10, the best at each charge that the defect held. A relaxation stops, often at its first step in the second functional, once it is predicted to gain under 4 meV more in the first or 8 meV in the second, and that gain is counted. One that runs out of steps may have up to 50 meV left. The size correction (after Kumagai and Oba) uses a static permittivity of 9.8.", "The remaining notes are on the crystal's structure and ground state.", "The gap in r²SCAN+rVV10 is typically 20 to 30% too narrow, by our tests.", "With spin–orbit coupling a gap in r²SCAN+rVV10 is usually too narrow, so it needn't be nearer the real one than the gap without."], "caution": "Some of these results are doubtful; see the notes after them.", "values": {"host_band_gap_eV": 2.27, "stable_charges": null, "transition_levels": [{"charges": "+2/0", "above_valence_band_eV": 1.16, "below_conduction_band_eV": 1.11}]}, "structure": {"cell": {"a": 7.088, "b": 12.278, "c": 7.086, "beta": 109.43}, "sites": [["Zn", "4a", 0, 0.0824, 0], ["Zn", "4a", 0.0215, 0.2409, 0.5016], ["Zn", "4a", 0.0264, 0.4066, 0.0202], ["Te", "4a", 0.3911, 0.0853, 0.1315], ["Se", "4a", 0.39, 0.2541, 0.6326], ["Se", "4a", 0.3912, 0.4172, 0.1319]], "relaxed_in": "r²SCAN+rVV10", "starting_structure": "a calculated one from the Alexandria database"}, "ground_state": {"method": "r²SCAN+rVV10", "program": "our DFT code", "energy_above_hull_meV_per_atom": 14, "magnetic_order": "none"}, "notes_on_the_results": {"notes": ["VASP then ran HSE06 on four of the defect's structures and on the perfect cell, with the atoms held. Those are the states that were stable in r²SCAN or might become so, and the hybrid hasn't tested any other charge. The valence-band top is the perfect cell's highest level, moved by r²SCAN's step from its k-point to the true top, and the gap of 2.3 eV is HSE06's by our DFT code. These values leave out spin–orbit coupling, which narrows the ground state's gap by 0.16 eV.", "The study in r²SCAN has these doubts. A separate search, for the crystal's doping limits, found this defect lower, with a formation energy at the valence-band top of 4.42 eV at a charge of −1, 5.99 eV at −2 and 8.97 eV at −3. So which charges are stable isn't settled, nor is any level or energy that this undercuts. The hybrid ran only on its structures, so a level beside a charge of −1, −2 and −3 isn't settled here either.", "As the Fermi level rises through the gap, the defect's charge seems to go from +2 to 0. (+2/0) lies 1.16 eV above the valence-band top and 1.11 eV below the conduction-band bottom. It takes more than one electron at once (negative U), and there the charge +1 lies 0.49 eV higher. No negative state was found to be stable in the gap.", "Counting from the valence-band top, the study from r²SCAN+rVV10's energies, in the same gap, has (+2/0) at 1.03 eV.", "At a charge of +2, its 4 nearest Zn (at first 2.61 Å away) move about 0.5 Å outwards. At a charge of 0, its 4 nearest Zn (at first 2.61 Å away) move by up to 0.5 Å outwards and 0.8 Å inwards.", "No run was made at a negative charge, since the search stops where PBEsol shows no level of the defect's own for more electrons, so such a state isn't ruled out."]}, "run_times": {"this_property": ["Our DFT code, r²SCAN single point (12 atoms, 36 k-points): 19 s on 4 vCPUs (Intel Xeon Platinum 8259CL).", "Our DFT code, r²SCAN single point (12 atoms, 135 k-points): 13 s on 16 vCPUs (Intel Xeon).", "Our DFT code, r²SCAN single point with band energies (12 atoms, 36 k-points, bands at 64 k-points): 9 s on 16 vCPUs (AMD EPYC).", "Our DFT code, r²SCAN single point with band energies, 2 runs (12 atoms): 10 s (36 k-points, bands at 5 k-points) and 36 s (4×4×4 k-mesh, bands at 4 k-points) on 4 vCPUs.", "Our DFT code, HSE06 single point (12 atoms, 36 k-points): 76 s on 16 vCPUs (AMD EPYC).", "Our DFT code, r²SCAN DFPT Γ-point phonons, permittivity and Born charges with their ground state (12 atoms, 60 k-points, 6×6×6 k-mesh for the density and further k-points of its own for the field's response): 10 s on one H100 GPU.", "pydefect, finite-size charge corrections, 13 runs: 2 to 3 s each on 4 vCPUs (AMD EPYC), summing to 27 s.", "Its runs, timed or not, include those on the perfect crystal, and the semilocal search for the defect's structures."]}}